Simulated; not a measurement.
{"series": "Loss of an alkene from NEtMe in M(NMe2)3(NEtMe), in the gas", "what_changes": "the central atom, M", "about": "These values are gathered from the members' own records, and the series may have further members that aren't given here. A pair of members is compared in the methods that have both. The methods disagree on it if two put it in opposite orders, each by more than any stated margin, and it's otherwise too close to tell if one is within that margin. Signs are counted likewise. A percentage is null where the mean size is within the margin. Agreement between methods doesn't show that they're right.", "quantities": [{"quantity": "the reaction's enthalpy at 298 K, in kJ/mol", "methods_and_checks": ["Single points, in Gaussian bases, on PBE0-D3(BJ) structures, with shared vibrational and spin–orbit terms. CCSD(T) is in a triple-zeta basis, with MP2's correction to quadruple zeta. A member may never have been made. The check that follows covers only the members that are marked as within it. On 16 measured enthalpies of reductive elimination (of H2, CH4, SiH4 or a halogen, mostly from groups 13 and 14), ωB97M-V is off by a mean of 11 kJ/mol (3.7%), and passes the marks that were set beforehand."], "members": [{"member": "Zr(NMe2)3(NEtMe)", "ωB97M-V": 87.6, "PBE0-D3(BJ)": 101.2, "r²SCAN-D4": 93.3, "ωB97M(2)": 90.8, "CCSD(T)": 86.3}, {"member": "Hf(NMe2)3(NEtMe)", "ωB97M-V": 86.5, "PBE0-D3(BJ)": 99.2, "r²SCAN-D4": 90.6, "ωB97M(2)": 90.5, "CCSD(T)": 84.2}, {"member": "Si(NMe2)3(NEtMe)", "ωB97M-V": 82.4, "PBE0-D3(BJ)": 94.4, "r²SCAN-D4": 85.1, "ωB97M(2)": 83.8, "CCSD(T)": 78.5}], "agreement": {"margin": 4.0, "all methods": {"on_each_member's_sign": {"agree": 3, "disagree": 0}, "on_each_pair's_order": {"agree": 2, "disagree": 0, "too_close_to_tell": 1}}, "PBE0-D3(BJ) against ωB97M-V": {"on_each_member's_sign": {"agree": 3, "disagree": 0}, "on_each_pair's_order": {"agree": 2, "disagree": 0, "too_close_to_tell": 1}, "mean_difference": 12.8, "mean_absolute_difference_as_percent_of_the_mean_size": 14.9, "mean_absolute_difference_in_changes_between_members_as_percent_of_their_mean_size": null}, "r²SCAN-D4 against ωB97M-V": {"on_each_member's_sign": {"agree": 3, "disagree": 0}, "on_each_pair's_order": {"agree": 2, "disagree": 0, "too_close_to_tell": 1}, "mean_difference": 4.17, "mean_absolute_difference_as_percent_of_the_mean_size": 4.9, "mean_absolute_difference_in_changes_between_members_as_percent_of_their_mean_size": null}, "ωB97M(2) against ωB97M-V": {"on_each_member's_sign": {"agree": 3, "disagree": 0}, "on_each_pair's_order": {"agree": 2, "disagree": 0, "too_close_to_tell": 1}, "mean_difference": 2.87, "mean_absolute_difference_as_percent_of_the_mean_size": 3.4, "mean_absolute_difference_in_changes_between_members_as_percent_of_their_mean_size": null}, "CCSD(T) against ωB97M-V": {"on_each_member's_sign": {"agree": 3, "disagree": 0}, "on_each_pair's_order": {"agree": 2, "disagree": 0, "too_close_to_tell": 1}, "mean_difference": -2.5, "mean_absolute_difference_as_percent_of_the_mean_size": 2.9, "mean_absolute_difference_in_changes_between_members_as_percent_of_their_mean_size": null}}}, {"quantity": "the saddle point's enthalpy over the separate reactants at 298 K, in kJ/mol", "methods_and_checks": ["Single points, in Gaussian bases, on PBE0-D3(BJ) structures, with shared vibrational and spin–orbit terms. CCSD(T) is in a triple-zeta basis, with MP2's correction to quadruple zeta. A member may never have been made. The check that follows covers only the members that are marked as within it. A check on 9 measured activation energies (of β-hydride elimination from alkyls of B, Al and Ga, and of the decay of SiH4, Si2H6 and GeH4) missed its marks, as only 5 gave a saddle in PBE0. With ωB97M-V added for such saddles, 9 of the same cases give one, and ωB97M-V is off by a mean of 10 kJ/mol (6.3%), and most on Si2H6, whose saddle lies under its products. Its changes between like molecules are 83% off, and too few are clear for a verdict."], "members": [{"member": "Zr(NMe2)3(NEtMe)", "ωB97M-V": 274.0, "PBE0-D3(BJ)": 266.7, "r²SCAN-D4": 262.3, "ωB97M(2)": 274.6, "CCSD(T)": 272.0}, {"member": "Hf(NMe2)3(NEtMe)", "ωB97M-V": 277.8, "PBE0-D3(BJ)": 270.6, "r²SCAN-D4": 266.6, "ωB97M(2)": 278.2, "CCSD(T)": 276.0}, {"member": "Si(NMe2)3(NEtMe)", "ωB97M-V": 282.9, "PBE0-D3(BJ)": 279.2, "r²SCAN-D4": 274.3, "ωB97M(2)": 283.3, "CCSD(T)": 282.1}], "agreement": {"margin": 4.0, "all methods": {"on_each_member's_sign": {"agree": 3, "disagree": 0}, "on_each_pair's_order": {"agree": 2, "disagree": 0, "too_close_to_tell": 1}}, "PBE0-D3(BJ) against ωB97M-V": {"on_each_member's_sign": {"agree": 3, "disagree": 0}, "on_each_pair's_order": {"agree": 2, "disagree": 0, "too_close_to_tell": 1}, "mean_difference": -6.07, "mean_absolute_difference_as_percent_of_the_mean_size": 2.2, "mean_absolute_difference_in_changes_between_members_as_percent_of_their_mean_size": 40.4}, "r²SCAN-D4 against ωB97M-V": {"on_each_member's_sign": {"agree": 3, "disagree": 0}, "on_each_pair's_order": {"agree": 2, "disagree": 0, "too_close_to_tell": 1}, "mean_difference": -10.5, "mean_absolute_difference_as_percent_of_the_mean_size": 3.8, "mean_absolute_difference_in_changes_between_members_as_percent_of_their_mean_size": 34.8}, "ωB97M(2) against ωB97M-V": {"on_each_member's_sign": {"agree": 3, "disagree": 0}, "on_each_pair's_order": {"agree": 2, "disagree": 0, "too_close_to_tell": 1}, "mean_difference": 0.467, "mean_absolute_difference_as_percent_of_the_mean_size": 0.2, "mean_absolute_difference_in_changes_between_members_as_percent_of_their_mean_size": 2.2}, "CCSD(T) against ωB97M-V": {"on_each_member's_sign": {"agree": 3, "disagree": 0}, "on_each_pair's_order": {"agree": 2, "disagree": 0, "too_close_to_tell": 1}, "mean_difference": -1.53, "mean_absolute_difference_as_percent_of_the_mean_size": 0.6, "mean_absolute_difference_in_changes_between_members_as_percent_of_their_mean_size": 13.5}}}]}